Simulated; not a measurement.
{"formula": "Ag3Al7", "space_group": "P-1", "property": "orbital make-up of the electronic states", "method": {"name": "r²SCAN, with Löwdin's projections of the states", "program": "our DFT code", "known_error": "In our tests on 61 crystals, our DFT code and VASP agreed within 0.05 eV on a centre and 1 point on a share nine times in ten, but another choice of orbitals often changes a share by 10 to 60% of itself, and typically moves a centre by 0.1 eV, or by 0.3 for an early metal's d and 0.7 for a metal's p."}, "notes": ["Our DFT code projects the states on free atoms' orbitals, made orthogonal by Löwdin's method, and our own script averages over energy, so counts and shares are approximate.", "A shell's centre is the mean energy of the middle 80% of its filled states, over all its element's atoms, and its marks are the means around their 10% and 90% points. Its count includes its share of the bonds, so a formally empty shell has one too.", "Energies are from the Fermi level, and states are counted down to −12 eV, or −17 for Al 3p. A shell may have gaps between its marks, so its centre is a mean and needn't be a level. Weight in a distant band can pull a mark far out, and the centre too.", "Densities of states are of both spins, and are converged to about 5%, except beside narrow peaks and in dips. Those at the Fermi level are averaged over about 0.1 eV, so beside a steep edge they take in its tail.", "The rest of the states lies in shells that aren't named, such as most elements' outer s, or in no orbital, as between the atoms. Most metals' empty p shells aren't projected on, so their neighbours' counts and shares take in part of that weight."], "structure": {"cell": {"a": 4.895, "b": 4.983, "c": 7.458, "alpha": 108.86, "beta": 101.75, "gamma": 99.57}, "sites": [["Ag", "1a", 0, 0, 0], ["Ag", "2i", 0.3098, 0.6131, 0.1099], ["Al", "1f", 0.5, 0, 0.5], ["Al", "2i", 0.0971, 0.1913, 0.6985], ["Al", "2i", 0.1981, 0.4055, 0.4027], ["Al", "2i", 0.3982, 0.79, 0.7988]], "relaxed_in": "r²SCAN", "starting_structure": "a calculated one from the Alexandria database"}, "values": {"filled_shells": {"Ag 4d": {"electrons_per_atom": 9.7, "centre_eV": -5.87, "lower_mark_eV": -7.0, "upper_mark_eV": -4.4}, "Al 3p": {"electrons_per_atom": 2.2, "centre_eV": -4.41, "lower_mark_eV": -8.6, "upper_mark_eV": -0.9}}, "states_at_the_fermi_level_per_eV_per_atom": 0.31, "mean_states_per_eV_per_atom_in_ranges_from_the_fermi_level": {"−1.5 to 0 eV": 0.32, "−0.3 to 0 eV": 0.31, "0 to 0.3 eV": 0.3, "0 to 1.5 eV": 0.34}, "shares_at_the_fermi_level_percent": {"Al 3p": 56, "Ag 4d": 6, "the rest": 38}, "states_at_the_fermi_level_per_eV_per_atom_of_its_element": {"Ag 4d": 0.063, "Al 3p": 0.25}}, "ground_state": {"method": "r²SCAN", "program": "our DFT code", "energy_above_hull_meV_per_atom": 37, "magnetic_order": "none"}, "notes_on_the_results": {"notes": ["Within 1.5 eV of the Fermi level the density of states, per eV and atom and averaged over about 0.1 eV, is highest (0.38) at +1.25 eV. Within 1.5 eV of the Fermi level it is lowest (0.30) at +0.20 eV."]}, "run_times": {"this_property": ["Our DFT code, r²SCAN single point with density of states (10 atoms, 384 k-points, 2,100-point k-mesh for the density of states): 50 s on 16 vCPUs (AMD EPYC)."]}}